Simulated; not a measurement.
{"formula": "Ti8Sb", "space_group": "I4/mmm", "property": "orbital make-up of the electronic states", "method": {"name": "r²SCAN, with Löwdin's projections of the states", "program": "our DFT code", "known_error": "In our tests on 61 crystals, our DFT code and VASP agreed within 0.05 eV on a centre and 1 point on a share nine times in ten, but another choice of orbitals often changes a share by 10 to 60% of itself, and typically moves a centre by 0.1 eV, or by 0.3 for an early metal's d and 0.7 for a metal's p."}, "notes": ["Our DFT code projects the states on free atoms' orbitals, made orthogonal by Löwdin's method, and our own script averages over energy, so counts and shares are approximate.", "A shell's centre is the mean energy of the middle 80% of its filled states, over all its element's atoms, and its marks are the means around their 10% and 90% points. Its count includes its share of the bonds, so a formally empty shell has one too.", "Energies are from the Fermi level, and states are counted down to −17 eV. A shell may have gaps between its marks, so its centre is a mean and needn't be a level. Weight in a distant band can pull a mark far out, and the centre too.", "Densities of states are of both spins, and are converged to about 5%, except beside narrow peaks and in dips. Those at the Fermi level are averaged over about 0.1 eV, so beside a steep edge they take in its tail.", "The rest of the states lies in shells that aren't named, such as most elements' outer s, or in no orbital, as between the atoms. Most metals' empty p shells aren't projected on, so their neighbours' counts and shares take in part of that weight.", "These states are calculated without spin–orbit coupling, which would split Sb 5p."], "values": {"filled_shells": {"Ti 3d": {"electrons_per_atom": 3.0, "centre_eV": -1.2, "lower_mark_eV": -2.8, "upper_mark_eV": -0.2}, "Sb 5s": {"electrons_per_atom": 1.5, "centre_eV": -10.59, "lower_mark_eV": -11.1, "upper_mark_eV": -7.2}, "Sb 5p": {"electrons_per_atom": 3.9, "centre_eV": -3.99, "lower_mark_eV": -5.4, "upper_mark_eV": -1.6}}, "states_at_the_fermi_level_per_eV_per_atom": 1.11, "mean_states_per_eV_per_atom_in_ranges_from_the_fermi_level": {"−1.5 to 0 eV": 1.33, "−0.3 to 0 eV": 1.33, "0 to 0.3 eV": 1.04, "0 to 1.5 eV": 1.25}, "shares_at_the_fermi_level_percent": {"Ti 3d": 86, "Sb 5p": 2, "the rest": 11}, "states_at_the_fermi_level_per_eV_per_atom_of_its_element": {"Ti 3d": 1.08, "Sb 5s": 0.049, "Sb 5p": 0.25}}, "structure": {"cell": {"a": 9.046, "c": 3.874}, "sites": [["Ti", "8h", 0.3277, 0.3277, 0], ["Ti", "8i", 0.3385, 0, 0], ["Sb", "2a", 0, 0, 0]], "relaxed_in": "r²SCAN", "starting_structure": "a calculated one from the Alexandria database"}, "ground_state": {"method": "r²SCAN", "program": "our DFT code", "energy_above_hull_meV_per_atom": 45, "magnetic_order": "none"}, "notes_on_the_results": {"notes": ["Within 1.5 eV of the Fermi level the density of states, per eV and atom and averaged over about 0.1 eV, is highest (1.64) at +0.50 eV. Within 1.5 eV of the Fermi level it is lowest (0.85) at +0.90 eV."]}, "run_times": {"this_property": ["Our DFT code, r²SCAN single point with density of states (9 atoms, 10×10×10 k-mesh, 18×18×18 k-mesh for the density of states): 37 s on 16 vCPUs (AMD EPYC)."]}}